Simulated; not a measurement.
{"title": "A matched pair for the selective deposition of HfO₂: Hf(NO₃)₄, with SiMe₃(NMe₂) as the inhibitor, on Ru(0001) and on HfO₂", "precursor": "Hf(NO₃)₄ [tetrakis(nitrato)hafnium]", "inhibitor": "SiMe₃(NMe₂) [(dimethylamino)trimethylsilane]", "co-reactant": "H₂O [water]", "series": ["Selective deposition: each precursor, after SiMe₃(NMe₂) [(dimethylamino)trimethylsilane], on two surfaces. The first is bare Ru(0001), and the second is amorphous HfO₂ with 6.7 OH per nm²", "Selective deposition: Hf(NO₃)₄ [tetrakis(nitrato)hafnium], after each inhibitor, on two surfaces. The first is bare Ru(0001), and the second is amorphous HfO₂ with 6.7 OH per nm²"], "method": "Plane-wave PAW DFT, on periodic slabs. Learned potentials quenched any glass and proposed the poses and paths, and r²SCAN+rVV10 refined the lowest, so it gives the structures, bond lengths and charges. The other functionals' energies are single points on those structures, with hybrids only where the slab has a gap. A lower pose or path may exist, and only a few sorts of first reaction were searched. On a layer those were up to three sorts at what is left of the surface, and one attack on the inhibitor.", "known_errors": "Such calculations failed our test of whether they predict a measured selectivity. A kinetic rule, which we fixed beforehand, turned their energies into a call of growth on one surface, on the other, or with no selectivity. It was right for 22 of 50 published cases (44%), where always saying “no selectivity” is right for 25. Of the 25 selective cases it got 6 and had 3 backwards, and it called 9 of the other 25 selective. Where all the functionals agreed it was right for 19 of 38. On 24 further cases it got 11, as does that same guess. This tests the slabs, the energies and that rule together, and says nothing of any one energy's accuracy. The simpler comparisons of rates that are given here weren't tested themselves, and neither they nor the methods' agreement should be read as a forecast of whether or where a film grows. Each surface is one small, ideal patch, which is taken to stay as it is. A rate is that of the most reactive site that was found, however scarce, so a face with few such sites can seem as reactive as one with many. Steps, grain boundaries, dirt, later reactions, the precursor's decomposition in the gas and the growth of nuclei are left out, so a ratio of first steps' rates isn't a film's selectivity. This method's transition states missed our check against measurements: r²SCAN+rVV10 put 18 of 19, mostly of small molecules on silicon and metals, lower against the gas than experiments do, and was off by 0.38 eV on average (76% of their mean size, or 3.7 decades in a rate at 250 °C), and rev-vdW-DF2 by 0.30 eV (59%). A second check judged r²SCAN+rVV10's mean errors by pass marks that we fixed beforehand. Its measurements are mostly of small molecules, and its desorptions mostly of weakly bound ones, near 200 K. The 55 free-energy barriers to desorption from metals were 22% off, mostly too high, which passes, but is no better than guessing one value for all (rev-vdW-DF2 was 30% off, mostly too low, and misses). Without Au and Ag r²SCAN+rVV10's error is 32%, which would miss. The 31 on bare oxides and graphite were 18% off, which passes (rev-vdW-DF2 was 29% off, and misses). The 20 prefactors of desorption were 1.5 decades off, mostly too high, which only just passes, but is no better than guessing one value for all. The 16 free-energy barriers to a first reaction on metals were 26% off, mostly too low, which misses (rev-vdW-DF2 was 26% off, mostly too low, and misses). The 14 free-energy barriers to a layer's decomposition on metals were 51% off, mostly too high, which misses, and is no better than guessing one value for all (rev-vdW-DF2 was 50% off, and misses). The worst was four times too high, in a perfect layer that left its fragments no free site, and 3 more layers gave no value. The 10 chances that a precursor reacts at a collision were 4.2 decades off, too high in 8, which misses, and is no better than guessing one value for all (rev-vdW-DF2 was 4.0 decades off, too high in 8, and misses). About half of those references are our estimates from the dose that saturates a face, whereas the calculation is for its best site. The 12 chances that H₂ or CH₄ reacts at a collision with a metal were 1.6 decades off, too high in 12, which passes (rev-vdW-DF2 was 1.0 decades off, too high in 10, and passes). The 43 full layers' densities were 27% off, which misses. On metals the outcome was right for 42 of 43 molecules that react on heating, and 18 of 27 that leave whole, which misses. Another 5 of its slowest cases hadn't ended. No rate was checked for a precursor of Mo, Ru or Hf, on a native oxide, or for any precursor on a layer.", "definitions": "Energies are electronic ones, in eV, with no zero-point term. A binding energy, a top and a reaction energy count from the surface and the molecule apart, and are negative where they lie lower. A reaction's top is its highest saddle, or what stands in for one, and its products may lie higher still. Its barrier is that top above the whole molecule's bound state, as it's given. No barrier was searched between that state and the gas or a path's start, so the desorption barrier is taken as the binding's size. A reaction's values are those of the site where its path was followed, and its product may lie lower at another. A table of the fastest reaction's rates takes each method's own fastest at each temperature. But on a layer each reaction's way in from the gas was followed too, and gives the top where it's the harder step. A layer's loss counts from the intact layer, with any co-reactant apart. It's that of one of the better-held molecules, so a weaker one may go sooner, and the last ones later. A method that has no value for it is given r²SCAN+rVV10's in the fates. Those and the uptakes are a freshly dosed layer's, before any co-reactant. A star marks what is bound to the surface, and ·H a molecule or ligand that has taken up a hydrogen.", "rates": {"about": "Rates are by transition-state theory, from each named method's energies on r²SCAN+rVV10's structures, with a value for each temperature. The spread is the range of the methods' logarithms. rev-vdW-DF2 and optB88-vdW are close kin, so their agreement shows little. Gases are ideal, with their translation, rigid rotation, symmetry number and spin. Calculated vibrations are r²SCAN+rVV10's harmonic ones, of the whole molecule and of the surface's light atoms that it engages. A small imaginary one counts as real, and any under 50 cm⁻¹ is raised to that. Estimated vibrations come from a rule of ours, which turns a gas's rigid motions into soft vibrations and is fitted to calculated ones, so their prefactors are only typical ones. On 919 calculated states, most of them outside that fit, it misses the free energy's thermal part by 12% on average (about 13-fold in a rate at 280 °C), and by far more with bulky ligands, so it's shifted to match a like calculated state where there is one. For a bulky precursor that is bonded or reacting on an insulator's layer, that shift instead comes from fits of ours to how tightly its structure is held, made on about 4,000 calculated states. With each face left out in turn, they miss those states' thermal part by 5% on average (about threefold in a rate at 250 °C). They're less sure in the most crowded states, and at a top that is no saddle. On a conductor's layer the same fits are used, and are less sure, since they were made on insulators. They're corrected there by half of their mean miss on the clean face, for that precursor or else for others. Every site is taken to cover 0.2 nm², to match the calculated one, to ignore its neighbours and to trap each molecule that strikes it while it's empty. Desorption follows from that by detailed balance. “At once” marks a constant over kT/h, about 10¹³ s⁻¹, where this theory fails and no spread is given. A reaction's rate is how fast an unreacted site is converted for good, if that were its only reaction. A product can fall back until its by-product leaves, or until a further step uses it up, which is assumed to take a second. Only the time that a site spends unreacted is counted, so a rate can exceed that step's. A reaction with no barrier, whose product lies below the bound molecule, is taken straight from the gas, with no wait as that molecule, so its rate is an upper limit. A layer's group that leaves as a molecule counts as lost only once it's in the gas. An H atom that splits off an arriving molecule on a metal is assumed not to return. The rate includes the wait for a molecule, so it can't exceed the collisions, and methods that all reach that limit may still differ on the barrier. Tunnelling, other conformers and a weakly bound molecule's free gliding are left out, so the spread isn't the whole error. These are single steps on an ideal face, and not rates of growth.", "celsius": [150, 250, 350], "pressures_Pa": {"inhibitor": 100, "co-reactant": 100}}, "surfaces": {"Ru(0001)": {"is": "bare Ru(0001)", "work_function_eV": {"r²SCAN+rVV10": 5.15}}, "HfO₂": {"is": "amorphous HfO₂ with 6.7 OH per nm²", "note": "This is one patch of 1.2 nm² of one glass, whose sites differ from each other and from other patches'.", "slab's_band_edges_from_the_vacuum_eV": {"r²SCAN+rVV10": {"highest_filled": -5.69, "lowest_empty": -1.4}, "HSE06-D3(BJ)": {"highest_filled": -6.39, "lowest_empty": -1.07}}}}, "precursor_on_the_clean_surfaces": {"Ru(0001)": {"cell": "1.01 nm², 64 atoms before the gas, 3×3 k-points and 540 eV", "whole_molecule": "No adsorbed state in which it stays whole is given.", "fastest_reaction_by_r²SCAN+rVV10_at_250_C": {"equation": "Hf(NO₃)₄ → HfN₄O₁₁* + O*, in which further bonds part too", "doubts": ["Some of these results are doubtful; see the notes after them."], "sort": "scission of its N–O bond", "bader_charge_of_the_gas's_atoms_at_its_end_e": -2.64, "reaction_energy_eV": {"r²SCAN+rVV10": -7.15, "rev-vdW-DF2": -6.37, "optB88-vdW": -6.58, "spread": "0.78 eV (11%)"}, "vibrations": "calculated", "notes_on_the_results": {"doubts": ["No barrier was found on the path to its product, so its rate is an upper limit.", "Bonds other than its own changed too, and the energies include that."]}}, "notes_on_the_results": {"doubts": ["No bound state of the whole molecule was found, as the poses that DFT relaxed reacted."]}}, "HfO₂": {"doubts": ["Some of these results are doubtful; see the notes after them."], "whole_molecule": {"held_by": "1 bond between its Hf and the face's O, 1 bond between its O and the face's Hf and 3 hydrogen bonds between its O and the face's H", "shortest_distances_Å": {"its Hf to the face's O": 2.08, "its O to the face's Hf": 2.61, "its O to the face's H": 1.91}, "its_most_stretched_bond": "Hf–O, by 6%", "bader_charge_of_the_bound_molecule_e": -0.21, "binding_energy_eV": {"r²SCAN+rVV10": -2.53, "rev-vdW-DF2": -2.03, "optB88-vdW": -2.38, "HSE06-D3(BJ)": -2.46, "ωB97M-V": -2.56, "spread": "0.53 eV (21%)"}, "vibrations": "calculated", "desorption": {"log10_prefactor_per_second_at_250_C": 20.7, "log10_rate_constant_per_second": {"r²SCAN+rVV10": [-8.3, -2.8, 1.0], "rev-vdW-DF2": [-2.4, 2.0, 5.0], "optB88-vdW": [-6.6, -1.3, 2.2], "HSE06-D3(BJ)": [-7.5, -2.1, 1.5], "ωB97M-V": [-8.7, -3.1, 0.7], "spread": [6.3, 5.1, 4.3]}}}, "fastest_reaction_by_r²SCAN+rVV10_at_250_C": {"equation": "O–H* + Hf(NO₃)₄ → O–Hf(NO₃)₃* + HNO₃", "sort": "exchange of its NO₃ with the face's O–H", "lengths_at_its_top_Å": {"O–H, parting": 0.97, "H–O, forming": 1.98, "Hf–O, forming": 2.17}, "reaction_energy_with_the_by_product_in_the_gas_eV": {"r²SCAN+rVV10": -1.39, "rev-vdW-DF2": -1.08, "optB88-vdW": -1.32, "HSE06-D3(BJ)": -1.43, "ωB97M-V": -1.44, "spread": "0.36 eV (26%)"}, "desorption_barrier_of_the_by_product_eV": {"r²SCAN+rVV10": 0.4, "rev-vdW-DF2": 0.23, "optB88-vdW": 0.39, "HSE06-D3(BJ)": 0.26, "ωB97M-V": 0.46, "spread": "0.23 eV (58%)"}, "vibrations": "calculated", "log10_prefactor_per_second_at_250_C": 13.1}, "other_reactions": [{"equation": "Hf(NO₃)₄ → Hf(NO₃)₃* + NO₃* (one of its paths)", "doubts": ["Some of these results are doubtful; see the notes after them."], "r²SCAN+rVV10": {"reaction_energy_eV": -2.81}, "notes_on_the_results": {"doubts": ["At 250 °C its product mostly falls back.", "Its saddle is that of one stage of the reaction, and wasn't joined to the reactants and the product, so a higher one may lie on the way."]}}, {"equation": "Hf(NO₃)₄ → Hf(NO₃)₃* + NO₃* (one of its paths)", "notes_on_the_results": {"doubts": ["No path was found."]}}], "notes_on_the_results": {"doubts": ["The lowest pose, at -2.86 eV in r²SCAN+rVV10, has one of the molecule's own bonds open. It isn't taken as the bound molecule, as a reaction's path opens such a bond on its way. That can be easy, and a molecule that settles in that pose is held more firmly, and may face higher barriers, than is given.", "No result was reached for scission of its Hf–NO₃ bond, which might be fast."]}}}, "inhibitor_on_the_clean_surfaces": {"Ru(0001)": {"cell": "1.01 nm², 64 atoms before the gas, 3×3 k-points and 510 eV", "whole_molecule": {"held_by": "1 bond between its N and the face's Ru", "shortest_distances_Å": {"its N to the face's Ru": 2.35}, "its_most_stretched_bond": "Si–N, by 5%", "bader_charge_of_the_bound_molecule_e": 0.03, "binding_energy_eV": {"r²SCAN+rVV10": -1.45, "rev-vdW-DF2": -1.1, "optB88-vdW": -1.15, "spread": "0.35 eV (24%)"}, "vibrations": "calculated", "desorption": {"log10_prefactor_per_second_at_250_C": 18.7, "log10_rate_constant_per_second": {"r²SCAN+rVV10": [1.7, 5.0, 7.2], "rev-vdW-DF2": [5.9, 8.4], "optB88-vdW": [5.3, 7.9, 9.6]}}}, "fastest_reaction_by_r²SCAN+rVV10_at_250_C": {"equation": "SiMe₃(NMe₂) → C₅H₁₄NSi* + H*, by C–H scission", "doubts": ["Some of these results are doubtful; see the notes after them."], "sort": "scission of one of its C–H bonds", "lengths_at_its_top_Å": {"C–H, parting": 1.45}, "bader_charge_of_the_gas's_atoms_at_its_end_e": -0.6, "reaction_energy_eV": {"r²SCAN+rVV10": -2.25, "rev-vdW-DF2": -1.81, "optB88-vdW": -1.68, "spread": "0.57 eV (25%)"}, "vibrations": "calculated", "log10_prefactor_per_second_at_250_C": 12.0, "notes_on_the_results": {"doubts": ["Its reaction energy is that of a lower form of the product, to which no way was calculated."]}}, "other_reactions": [{"equation": "SiMe₃(NMe₂) → SiMe₃* + NMe₂*", "doubts": ["Some of these results are doubtful; see the notes after them."], "r²SCAN+rVV10": {"reaction_energy_eV": -2.14}, "notes_on_the_results": {"doubts": ["No path was found.", "On its path the molecule comes near its periodic image, so the values include that contact.", "Its reaction energy is that of a lower form of the product, to which no way was calculated."]}}]}, "HfO₂": {"whole_molecule": {"held_by": "1 bond between its N and the face's Hf", "shortest_distances_Å": {"its N to the face's Hf": 2.73}, "its_most_stretched_bond": "Si–N, by 4%", "bader_charge_of_the_bound_molecule_e": 0.02, "binding_energy_eV": {"r²SCAN+rVV10": -1.17, "rev-vdW-DF2": -0.89, "optB88-vdW": -1.18, "HSE06-D3(BJ)": -1.27, "ωB97M-V": -1.31, "spread": "0.42 eV (36%)"}, "vibrations": "calculated", "desorption": {"log10_prefactor_per_second_at_250_C": 19.3, "log10_rate_constant_per_second": {"r²SCAN+rVV10": [6.9, 9.3, 10.9], "rev-vdW-DF2": [10.4, 12.1, "at once"], "optB88-vdW": [6.9, 9.3, 10.9], "HSE06-D3(BJ)": [5.8, 8.4, 10.1], "ωB97M-V": [5.3, 8.0, 9.8], "spread": [5.1, 4.1, null]}}}, "fastest_reaction_by_r²SCAN+rVV10_at_250_C": {"equation": "O–H* + SiMe₃(NMe₂) → O–SiMe₃* + HNMe₂", "sort": "exchange of its NMe₂ with the face's O–H", "lengths_at_its_top_Å": {"O–H, parting": 1.67, "H–N, forming": 1.04, "Si–O, forming": 1.85}, "reaction_energy_with_the_by_product_in_the_gas_eV": {"r²SCAN+rVV10": -0.96, "rev-vdW-DF2": -0.85, "optB88-vdW": -0.94, "HSE06-D3(BJ)": -1.02, "ωB97M-V": -0.95, "spread": "0.17 eV (18%)"}, "desorption_barrier_of_the_by_product_eV": {"r²SCAN+rVV10": 0.95, "rev-vdW-DF2": 0.84, "optB88-vdW": 1.01, "HSE06-D3(BJ)": 0.97, "ωB97M-V": 0.93, "spread": "0.17 eV (18%)"}, "vibrations": "calculated", "log10_prefactor_per_second_at_250_C": 11.8}, "other_reactions": [{"equation": "SiMe₃(NMe₂) → SiMe₃* + NMe₂*, with further changes of bonds", "doubts": ["Some of these results are doubtful; see the notes after them."], "r²SCAN+rVV10": {"reaction_energy_eV": -1.41}, "notes_on_the_results": {"doubts": ["Bonds other than its own changed too, and the energies include that.", "Its reaction energy is that of a lower form of the product, to which no way was calculated."]}}]}}, "inhibitor_layers": {"Ru(0001)": {"form": "a layer of SiC₅H₁₄N from SiMe₃(NMe₂), held by C–Ru and N–Ru bonds (SiMe₃(NMe₂) → SiC₅H₁₄N* + ½ H₂)", "molecules_in_the_cell": 3, "molecules_per_nm2": 1.9, "bonds_to_the_face": {"C–Ru": {"for_each_molecule": 3.0, "mean_Å": 2.33}, "N–Ru": {"for_each_molecule": 1.0, "mean_Å": 2.34}}, "share_of_the_face_hidden_from_above": 0.8, "widest_opening_from_above_Å": 1.8, "widest_opening_with_one_missing_Å": 7.6, "energy_of_adding_the_first_eV": {"r²SCAN+rVV10": -1.65, "rev-vdW-DF2": -1.35, "optB88-vdW": -1.29, "spread": "0.36 eV (22%)"}, "loss_by_heat": {"equation": "C₅H₁₄NSi* → CH₂* + C₄H₁₂NSi*", "doubts": ["Only the scission of one of each molecule's Si–C bonds was searched. Its other bonds may part far sooner.", "Some of these results are doubtful; see the notes after them."], "reaction_energy_eV": {"r²SCAN+rVV10": -0.73, "rev-vdW-DF2": -0.68, "optB88-vdW": -0.59, "spread": "0.14 eV (19%)"}, "vibrations": "calculated and estimated", "log10_rate_of_crossing_its_top_per_molecule_per_second": {"r²SCAN+rVV10": [10.1, 10.6, 11.0], "rev-vdW-DF2": [10.3, 10.8, 11.1], "optB88-vdW": [9.4, 10.1, 10.5], "spread": [0.9, 0.7, 0.6]}, "notes_on_the_results": {"doubts": ["By r²SCAN+rVV10 at 250 °C its product mostly falls back, so its rate of crossing is an upper limit on its decomposing by this path.", "Another proposed path, which might be lower, came to nothing in DFT.", "In C₅H₁₄NSi* → CH₂* + C₄H₁₂NSi* nothing was followed to the gas. Its products were reached by no joined path, and may still lie far above their lowest places. So the molecule may decompose nearly as fast as it crosses that top.", "Its reaction energy is that of a lower form of the product, to which no way was calculated."]}}, "loss_by_H₂O": {"equation": "C₅H₁₄NSi* + H₂O → SiMe₃(NMe₂) + OH*", "doubts": ["Some of these results are doubtful; see the notes after them."], "reaction_energy_with_the_by_product_in_the_gas_eV": {"r²SCAN+rVV10": 0.86, "rev-vdW-DF2": 0.68, "optB88-vdW": 0.64, "spread": "0.22 eV (26%)"}, "the_same_with_the_product_settled_to_a_lower_form_which_the_rates_do_not_use_eV": {"r²SCAN+rVV10": 0.73, "rev-vdW-DF2": 0.61, "optB88-vdW": 0.6, "spread": "0.13 eV (18%)"}, "vibrations": "calculated", "log10_rate_per_molecule_per_second": {"r²SCAN+rVV10": [-1.7, -0.8, -0.2], "rev-vdW-DF2": [-3.2, -2.1, -1.3], "optB88-vdW": [-2.2, -1.3, -0.6], "spread": [1.5, 1.3, 1.1]}, "notes_on_the_results": {"doubts": ["The layer is crowded, in that its weakest molecule gains 0.4 eV less than a lone one in r²SCAN+rVV10. Any one molecule's loss can relieve that, so a fast loss may only thin the layer."]}}}, "HfO₂": {"height_Å": 3.5, "bonds_to_the_face": {"Si–O": {"for_each_molecule": 1.0, "mean_Å": 1.66}}, "share_of_the_face_hidden_from_above": 0.76, "widest_opening_from_above_Å": 3.5, "widest_opening_with_one_missing_Å": 5.1, "face's_protons_left_in_the_cell": {"O–H": 5}, "energy_of_adding_the_first_eV": {"r²SCAN+rVV10": -1.02, "rev-vdW-DF2": -0.89, "optB88-vdW": -1.01, "HSE06-D3(BJ)": -1.08, "ωB97M-V": -1.03, "spread": "0.19 eV (19%)"}, "loss_by_heat": {"equation": "C₃H₉OSi* + H* → C₃H₁₀OSi", "note": "In r²SCAN+rVV10 its top is crossed far faster than this, and the rate is set by the escape of what leaves.", "reaction_energy_with_the_by_product_adsorbed_eV": {"r²SCAN+rVV10": 0.79, "rev-vdW-DF2": 0.72, "optB88-vdW": 0.72, "HSE06-D3(BJ)": 0.78, "ωB97M-V": 0.82, "spread": "0.10 eV (13%)"}, "reaction_energy_with_the_by_product_in_the_gas_eV": {"r²SCAN+rVV10": 2.28, "rev-vdW-DF2": 2.02, "optB88-vdW": 2.25, "HSE06-D3(BJ)": 2.31, "ωB97M-V": 2.36, "spread": "0.34 eV (15%)"}, "vibrations": "calculated", "log10_rate_per_molecule_per_second": {"r²SCAN+rVV10": [-7.8, -2.8, 0.5], "rev-vdW-DF2": [-4.7, -0.3, 2.6], "optB88-vdW": [-7.4, 0.8], "HSE06-D3(BJ)": [-8.2, -3.1, 0.3], "ωB97M-V": [-8.7, -3.6, -0.1]}}, "loss_by_H₂O": {"equation": "C₃H₉OSi* + H₂O → C₃H₁₀OSi + OH*", "reaction_energy_with_the_by_product_in_the_gas_eV": {"r²SCAN+rVV10": 0.47, "rev-vdW-DF2": 0.45, "optB88-vdW": 0.6, "HSE06-D3(BJ)": 0.62, "ωB97M-V": 0.55, "spread": "0.17 eV (36%)"}, "vibrations": "calculated", "log10_rate_per_molecule_per_second": {"r²SCAN+rVV10": [0.6, 1.0, 1.1], "rev-vdW-DF2": [0.1, 0.3, 0.5], "optB88-vdW": [0.1, 0.5, 0.7], "HSE06-D3(BJ)": [-0.7, -0.3, 0.0], "ωB97M-V": [-0.4, 0.3, 0.5], "spread": [1.3, 1.3, 1.1]}}}}, "precursor_on_a_full_layer": {"HfO₂": {"note": "These take the layer as given, though r²SCAN+rVV10 doesn't show it to stay at 350 °C.", "doubts": ["Some of these results are doubtful; see the notes after them."], "whole_molecule": {"held_by": "no bond or hydrogen bond, going by distances", "shortest_distances_Å": {"its O to the face's H": 2.37}, "height_of_its_Hf_above_the_undisturbed_layer's_highest_heavy_atom_Å": 0.9, "bader_charge_of_the_bound_molecule_e": -0.05, "binding_energy_eV": {"r²SCAN+rVV10": -0.67, "rev-vdW-DF2": -0.56, "optB88-vdW": -0.86, "HSE06-D3(BJ)": -0.69, "spread": "0.30 eV (45%)"}, "vibrations": "estimated", "desorption": {"log10_prefactor_per_second_at_250_C": 17.7, "log10_rate_constant_per_second": {"r²SCAN+rVV10": [11.0, 12.3, 13.1], "rev-vdW-DF2": [12.3, "at once", "at once"], "optB88-vdW": [8.8, 10.5, 11.6], "HSE06-D3(BJ)": [10.8, 12.1, 13.0], "spread": [3.5, null, null]}}}, "other_reactions": [{"r²SCAN+rVV10": {"reaction_energy_with_the_by_product_in_the_gas_eV": -0.7}}], "notes_on_the_results": {"doubts": ["The whole precursor also has a lower state between the inhibitors. In r²SCAN+rVV10 it lies at -1.39 eV from the gas, and a held structure on that way in at -0.24. The rates don't wait in it, and so may be too high where it's cool."]}}}, "precursor_on_a_layer_with_one_molecule_missing": {"Ru(0001)": {"note": "These take the layer as given, though r²SCAN+rVV10 doesn't show it to stay at 150 or 250 or 350 °C.", "not_searched": ["No further reaction was searched, since in the learned potential the precursor reacts freely with the face itself."], "whole_molecule": {"held_by": "bonding of its N to the face's Ru and bonding of its O to the face's Ru", "shortest_distances_Å": {"its O to the face's Ru": 2.15, "its N to the face's Ru": 2.1}, "height_of_its_Hf_above_the_undisturbed_layer's_highest_heavy_atom_Å": -0.2, "bader_charge_of_the_bound_molecule_e": -1.34, "binding_energy_eV": {"rev-vdW-DF2": -2.11, "optB88-vdW": -2.53}, "vibrations": "estimated", "desorption": {"log10_prefactor_per_second_at_250_C": 19.7, "log10_rate_constant_per_second": {"rev-vdW-DF2": [-4.7, 0.0, 3.1], "optB88-vdW": [-9.8, -4.1, -0.3]}}}, "fastest_reaction_by_r²SCAN+rVV10_at_250_C": {"equation": "Hf(NO₃)₄ → HfN₄O₁₂*, with its ring open, where the product has changes beyond this equation (2 more N–O bonds parted)", "doubts": ["Some of these results are doubtful; see the notes after them."], "sort": "scission of its N–O bond", "reaction_energy_eV": {"r²SCAN+rVV10": -10.03, "rev-vdW-DF2": -9.14, "optB88-vdW": -9.5, "spread": "0.89 eV (9%)"}, "vibrations": "estimated", "notes_on_the_results": {"doubts": ["No barrier was found on the path to its product, so its rate is an upper limit.", "That nothing hinders its way from the gas is the learned potential's finding alone.", "Other bonds changed too, or an inhibitor was pushed up, and the energies include that."]}}, "other_reactions": [{"equation": "Hf(NO₃)₄ → its products* (O–N parted)", "doubts": ["Some of these results are doubtful; see the notes after them."], "r²SCAN+rVV10": {"reaction_energy_eV": -7.24}, "notes_on_the_results": {"doubts": ["No barrier was found.", "That nothing hinders its way from the gas is the learned potential's finding alone."]}}]}, "HfO₂": {"note": "These take the layer as given, though r²SCAN+rVV10 doesn't show it to stay at 350 °C.", "not_searched": ["The products of scission of its Hf–NO₃ bond were only the bound precursor, with a bridging ligand."], "whole_molecule": {"held_by": "bonding of its Hf to the face's O, bonding of its O to the face's Hf, hydrogen bonding of its O to the face's H and hydrogen bonding of its N to the face's H", "shortest_distances_Å": {"its O to the face's Hf": 2.23, "its Hf to the face's O": 2.16}, "height_of_its_Hf_above_the_undisturbed_layer's_highest_heavy_atom_Å": -2.3, "bader_charge_of_the_bound_molecule_e": -0.25, "binding_energy_eV": {"r²SCAN+rVV10": -2.27, "rev-vdW-DF2": -1.65, "optB88-vdW": -2.14, "HSE06-D3(BJ)": -2.02, "ωB97M-V": -2.42, "spread": "0.77 eV (34%)"}, "vibrations": "estimated", "desorption": {"log10_prefactor_per_second_at_250_C": 20.8, "log10_rate_constant_per_second": {"r²SCAN+rVV10": [-4.8, 0.1, 3.4], "rev-vdW-DF2": [2.7, 6.2, 8.5], "optB88-vdW": [-3.1, 1.5, 4.5], "HSE06-D3(BJ)": [-1.7, 2.6, 5.5], "ωB97M-V": [-6.6, -1.3, 2.2], "spread": [9.3, 7.5, 6.3]}}}, "other_reactions": [{"equation": "O–[C₃H₉Si]* + Hf(NO₃)₄ → O–Hf(NO₃)₃* + [C₃H₉Si]NO₃, where the inhibitor's group is in square brackets", "doubts": ["Some of these results are doubtful; see the notes after them."], "r²SCAN+rVV10": {"reaction_energy_with_the_by_product_in_the_gas_eV": -0.23}, "notes_on_the_results": {"doubts": ["Other bonds changed too, or an inhibitor was pushed up, and the energies include that."]}}]}}, "comparison": {"about": "These are calculated steps on ideal slabs, and no forecast of whether or where a film grows, even where the methods agree. A rule that we built on such steps called 22 of 50 published cases of selective deposition rightly (44%), where always saying “no selectivity” gets 25. What follows comes from the same states as the rates above. The precursor's uptake is how often an empty site gains it for at least a second. Where the bound molecule stays that long, every collision is assumed to count, less any that a calculated saddle before that state turns back. Otherwise it's the collisions times the chance of its likeliest reaction that leaves its central atom there. It has a range where a product can fall back or carry that atom off, or where the whole molecule, if it ignored its neighbours, would fill most sites but leaves within a second, as the further step that uses that state up takes a second or no time. Where r²SCAN+rVV10 has a by-product leave within that second, its calculated exit is the further step, and gives no range. By our own criterion the inhibitor stays where a lone molecule takes the layer's form within 100 s at 100 Pa, and then can't return to the gas within a second. A form that loses an H to a metal, or an acidic one to a bare metallic nitride's N or a metal's adsorbed O (whose hop to the metal is assumed), stays instead unless it's over 0.2 eV uphill in free energy, with that H adsorbed or gone as H₂ at 0.1 Pa, and always where we lack the H's energy. The layer is then taken to be complete, unless heat removes one of its molecules, or takes one over the top of a scission on a metal (other than a β hydrogen's), within a second, which may only thin it, and the precursor then has no rate. Nor has it where a form that wouldn't last crosses such a top, or loses one of two fragments other than H, sooner than it returns to the gas. Otherwise, where no form stays the surface is taken to be clean, though a few molecules may still break there, and where only another form does, whose layer wasn't calculated, the precursor has no rate. A layer is full by our own cut-off on what a further molecule gains, and a missing molecule's site is as it was before the inhibitor came. Further bonds, cross-links and reactions of a molecule's leftover ligands are left out, and only a few sorts of loss were searched. A form that has given off a by-product is assumed not to return, though on a hydroxylated oxide it might, by taking a neighbouring OH's proton.", "the_inhibitor's_fate": {"Ru(0001)": {"note": "These leave out a possible way of decomposing, which wasn't searched.", "r²SCAN+rVV10": ["thins or decomposes", "thins or decomposes", "thins or decomposes"], "rev-vdW-DF2": ["thins or decomposes", "thins or decomposes", "thins or decomposes"], "optB88-vdW": ["thins or decomposes", "thins or decomposes", "thins or decomposes"]}, "HfO₂": {"r²SCAN+rVV10": ["stays", "stays", "thins or decomposes"], "rev-vdW-DF2": ["stays", "stays", "thins or decomposes"], "optB88-vdW": ["stays", "stays", "thins or decomposes"], "HSE06-D3(BJ)": ["stays", "stays", "thins or decomposes"], "ωB97M-V": ["stays", "stays", "stays"]}}, "log10_of_the_precursor's_uptake_on_Ru(0001)_over_that_on_HfO₂": {"without the inhibitor": {"r²SCAN+rVV10": [0.0, 0.0, 0.0], "rev-vdW-DF2": [0.0, 0.0, 0.1], "optB88-vdW": [0.0, 0.0, 0.0], "spread": [0.0, 0.0, 0.1]}}, "at_250_C": {"the inhibitor": "By r²SCAN+rVV10, on Ru(0001) the inhibitor thins or decomposes, and on HfO₂ it stays. On Ru(0001) heat breaks up a better-held molecule of the layer in very roughly 10^-11 s (C₅H₁₄NSi* → CH₂* + C₄H₁₂NSi*, -0.7 eV), though its fragments may rejoin. What that leaves can differ from the calculated gap. On Ru(0001) H₂O removes a better-held molecule of the layer in about 10^1 s (C₅H₁₄NSi* + H₂O → SiMe₃(NMe₂) + OH*, +0.9 eV), which may only thin it, as it's crowded. What that leaves can differ from the calculated gap. On HfO₂ heat removes a better-held molecule of the layer in about 10^3 s (C₃H₉OSi* + H* → C₃H₁₀OSi, +2.3 eV). What that leaves can differ from the calculated gap. On HfO₂ H₂O removes a better-held molecule of the layer in about 10^-1 s (C₃H₉OSi* + H₂O → C₃H₁₀OSi + OH*, +0.5 eV). What that leaves can differ from the calculated gap. On HfO₂ one more molecule would still lower the free energy, by about 0.8 eV, so a real layer is probably denser, and may block better. The film's own surface is like HfO₂, so in this model further doses of the inhibitor would fare on the film as they do there.", "without the inhibitor": "By r²SCAN+rVV10, on Ru(0001) the precursor is taken up by reacting (Hf(NO₃)₄ → HfN₄O₁₁* + O*, in which further bonds part too), at about 10^4 s⁻¹. On Ru(0001) DFT didn't search for a barrier on the way to that path's start, so the rate may be too high. On HfO₂ the precursor binds by 2.5 eV and stays, and is assumed to be taken up at every collision, which is an upper limit, as any barrier on its way in is left out. Its calculated uptake is within tenfold on the two by all 3 methods. It's over 1 s⁻¹ on both by all 3 methods."}}, "run_times": {"about": "Measured hours of all the calculations that this pair draws on, most of which other records share. A card is a GPU.", "programs": ["dft", "dft", "PET-MAD-S 1.6.0", "dft-python", "simple-dftd3 1.7"], "r²SCAN+rVV10": {"core_hours": 2139.28, "card_hours": 0.11}, "rev-vdW-DF2": {"core_hours": 174.16}, "optB88-vdW": {"core_hours": 222.43}, "HSE06-D3(BJ)": {"core_hours": 157.82, "card_hours": 0.22}, "ωB97M-V": {"core_hours": 347.28, "card_hours": 0.46}, "searches, and other runs": {"core_hours": 917.07, "card_hours": 0.34}}}